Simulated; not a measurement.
{"material": "amorphous Al₃₅Zn₃₄In₃₁ oxide", "family": "amorphous oxide semiconductors", "design": {"base": "In", "second": "Al", "second_percent": 35, "third": "Zn", "third_percent": 34, "fourth": null, "fourth_percent": 0}, "nominal_atomic_percent": {"Al": 15.02, "In": 13.3, "O": 57.08, "Zn": 14.59}, "method": "One cell of this glass, which learned potentials quenched from the melt and DFT then relaxed. One cell's values scatter about the glass's. Springs kept the hot anions from pairing. So fast a quench leaves more disorder than a real glass has, and the composition may really crystallise or unmix. VASP then calculated the cells in r²SCAN+rVV10 at one k-point, without spin. A cell counts as relaxed if no force is over 0.15 eV/Å. A learned potential proposes how the ions follow a strain or a field, and directions in which it slides are pinned. That can leave one cell's modulus a fifth too high. The moduli are Voigt's averages, an upper bound. Neighbours are counted within 1.32 times the cation's usual distance to its three nearest anions, and their means are over the cations. The mean bond length averages each kind of bond's median. The formation energy is from the elements' crystals and molecules, whose runs had their own cutoff and k-meshes, with no correction. The electrons' responses are plain r²SCAN's. The spectrum is of independent electrons on a finer mesh, with the empty bands raised by HSE06's shift. Tauc's line is fitted where α is 30,000 to 200,000 per cm, and no gap is given where it ends well below the cells' lowest transitions. The index is at 633 nm, from ε∞ in a finite field, with that spectrum's dispersion.", "check_against_measurements": {"summary": "Against measurements on dense films and bulk glasses of oxides and oxynitrides, this method's mean error, and its root-mean-square error in a change, were: density 1% low and 5% (45 cases); Young's modulus 18% low and 21% (29 cases); index 1% high and 3% (34 cases); dielectric constant κ 3% low and 37% (76 cases); Tauc gap 13% low and 23% (31 cases, and 1 with no value). Over amorphous materials of all sorts, they were 1% high and 2% for 50 bond lengths, and 1% high and 13% for 53 coordination numbers. No formation energy or thermal conductivity was compared.", "properties": {"density": {"bar": "met", "least_change_taken_as_resolved": "12%"}, "Young's modulus": {"bar": "missed, with an error in a change of 21% (23% among films), against a bar of 11% and 64% for predicting no change", "least_change_taken_as_resolved": "26%"}, "refractive index": {"bar": "missed, with an error in a change of 4.1% among films, against a bar of 3.5% and 19% for predicting no change", "least_change_taken_as_resolved": "7%"}, "dielectric constant κ": {"bar": "missed, with an error in a change of 37% (45% among films), against a bar of 15% and 90% for predicting no change", "least_change_taken_as_resolved": "57%"}, "mean bond length": {"bar": "missed, with an error in a change of 2.7% among films, against a bar of 2% and 22% for predicting no change", "least_change_taken_as_resolved": "4%"}, "mean coordination number": {"bar": "missed, with an error in a change of 13% (15% among films), against a bar of 10% and 69% for predicting no change", "least_change_taken_as_resolved": "17%"}}}, "atoms_in_the_cell": {"Al": 15, "In": 13, "O": 56, "Zn": 14}, "density_g_per_cm3": 5.26, "youngs_modulus_gpa": 119.932, "mean_coordination": 4.738, "mean_bond_length_angstrom": 1.992, "formation_energy_ev_per_atom": -2.258, "static_dielectric_constant": 12.168, "refractive_index": 1.917, "bulk_modulus_gpa": 106.992, "shear_modulus_gpa": 45.665, "electronic_dielectric_constant": 3.552, "hse06_gap_between_levels_at_gamma_ev": 3.056, "failures": [], "structure_from_the_learned_potential": {"cubic_cell_side_angstrom": 10.557, "positions_angstrom": {"Al": [[0.224, 0.861, 2.372], [6.999, 7.207, 3.864], [8.18, 6.562, 9.07], [5.502, 0.903, 0.19], [10.471, 9.286, 8.255], [2.52, 7.15, 5.665], [10.14, 0.117, 5.362], [8.3, 2.884, 0.861], [5.406, 9.939, 3.112], [2.985, 0.925, 8.54], [10.209, 3.983, 5.422], [2.56, 3.783, 9.222], [4.562, 5.705, 3.387], [9.21, 3.784, 8.343], [7.971, 9.505, 10.23]], "In": [[6.066, 3.567, 9.109], [3.025, 3.287, 1.477], [5.512, 8.034, 0.783], [0.026, 1.244, 10.148], [3.046, 0.098, 1.516], [0.305, 4.993, 0.24], [9.356, 7.688, 1.953], [5.581, 2.516, 3.333], [7.035, 4.92, 6.079], [4.514, 2.917, 6.494], [5.345, 6.889, 7.856], [7.982, 8.938, 6.751], [10.105, 7.323, 5.233]], "O": [[7.14, 5.194, 9.946], [3.713, 10.102, 3.516], [3.75, 0.62, 10.071], [3.535, 10.281, 7.389], [1.723, 1.792, 2.551], [5.902, 8.291, 3.11], [0.332, 7.194, 3.303], [2.716, 2.631, 7.886], [5.166, 4.696, 7.412], [3.134, 6.492, 4.094], [1.507, 2.915, 10.395], [4.333, 7.454, 9.649], [4.057, 4.042, 10.14], [8.183, 8.06, 4.843], [5.258, 1.82, 8.094], [2.872, 8.452, 1.372], [1.157, 0.522, 8.498], [1.033, 6.392, 6.286], [9.046, 5.339, 5.19], [6.548, 0.617, 3.594], [7.38, 7.799, 10.171], [9.613, 5.415, 8.912], [1.08, 1.052, 5.495], [7.891, 6.374, 2.586], [4.091, 4.024, 3.222], [3.738, 1.792, 5.005], [6.276, 3.095, 5.242], [5.312, 10.029, 1.329], [2.081, 5.203, 1.479], [1.861, 5.385, 9.263], [10.334, 9.238, 6.424], [9.412, 4.253, 1.456], [9.216, 7.92, 8.222], [1.296, 8.346, 8.861], [9.405, 10.17, 9.403], [8.348, 9.418, 1.425], [4.492, 1.789, 1.626], [1.123, 4.132, 4.492], [10.014, 10.451, 3.623], [7.152, 3.546, 2.279], [0.916, 10.411, 1.023], [9.201, 2.793, 4.591], [6.728, 2.252, 0.098], [8.553, 0.396, 6.153], [5.007, 6.127, 1.663], [6.517, 10.346, 9.705], [10.451, 7.097, 0.365], [2.046, 8.724, 5.064], [9.328, 1.527, 1.561], [7.728, 3.45, 7.499], [10.446, 3.497, 7.116], [6.007, 8.875, 7.116], [7.305, 6.462, 7.472], [3.557, 7.219, 7.001], [5.947, 5.952, 4.518], [9.254, 2.802, 9.778]], "Zn": [[0.951, 1.948, 7.152], [5.605, 10.505, 7.947], [6.82, 5.268, 1.283], [1.477, 5.562, 3.284], [7.815, 2.075, 5.823], [8.696, 4.268, 3.293], [1.296, 8.398, 0.294], [3.116, 8.586, 8.288], [0.657, 6.484, 8.184], [2.501, 8.346, 3.243], [3.464, 5.984, 0.148], [2.937, 10.459, 5.409], [2.074, 2.483, 4.351], [8.218, 0.242, 2.783]]}}, "structure_relaxed_by_dft": {"cubic_cell_side_angstrom": 10.539, "positions_angstrom": {"Al": [[0.221, 0.847, 2.369], [6.992, 7.195, 3.868], [8.174, 6.552, 9.056], [5.495, 0.901, 0.192], [10.473, 9.285, 8.243], [2.523, 7.126, 5.658], [10.128, 0.102, 5.348], [8.287, 2.873, 0.871], [5.389, 9.92, 3.124], [2.983, 0.927, 8.519], [10.192, 3.977, 5.412], [2.556, 3.78, 9.193], [4.554, 5.698, 3.38], [9.19, 3.772, 8.337], [7.959, 9.491, 10.207]], "In": [[6.051, 3.558, 9.097], [3.024, 3.281, 1.465], [5.506, 8.025, 0.783], [0.026, 1.242, 10.131], [3.041, 0.092, 1.51], [0.297, 4.992, 0.236], [9.333, 7.687, 1.956], [5.569, 2.513, 3.331], [7.034, 4.91, 6.071], [4.502, 2.924, 6.473], [5.345, 6.873, 7.856], [7.975, 8.922, 6.753], [10.11, 7.324, 5.223]], "O": [[7.125, 5.188, 9.922], [3.692, 10.082, 3.51], [3.742, 0.607, 10.051], [3.529, 10.27, 7.364], [1.72, 1.782, 2.532], [5.892, 8.277, 3.12], [0.342, 7.196, 3.287], [2.707, 2.626, 7.86], [5.154, 4.695, 7.399], [3.128, 6.476, 4.088], [1.507, 2.899, 10.361], [4.33, 7.454, 9.635], [4.052, 4.03, 10.117], [8.18, 8.05, 4.84], [5.231, 1.824, 8.08], [2.872, 8.433, 1.368], [1.155, 0.508, 8.477], [1.038, 6.364, 6.276], [9.038, 5.339, 5.181], [6.53, 0.616, 3.614], [7.371, 7.784, 10.15], [9.597, 5.401, 8.903], [1.077, 1.047, 5.478], [7.878, 6.36, 2.589], [4.081, 4.018, 3.211], [3.744, 1.789, 4.989], [6.265, 3.097, 5.234], [5.313, 10.015, 1.339], [2.071, 5.188, 1.468], [1.861, 5.381, 9.242], [10.331, 9.223, 6.42], [9.391, 4.25, 1.452], [9.216, 7.905, 8.213], [1.302, 8.334, 8.857], [9.388, 10.16, 9.384], [8.321, 9.407, 1.421], [4.487, 1.786, 1.616], [1.123, 4.121, 4.485], [9.996, 10.407, 3.612], [7.138, 3.538, 2.279], [0.908, 10.38, 1.016], [9.182, 2.792, 4.581], [6.723, 2.241, 0.103], [8.543, 0.388, 6.141], [4.994, 6.125, 1.661], [6.504, 10.327, 9.683], [10.418, 7.085, 0.364], [2.027, 8.695, 5.061], [9.312, 1.521, 1.569], [7.707, 3.444, 7.495], [10.424, 3.496, 7.107], [5.996, 8.856, 7.104], [7.305, 6.458, 7.455], [3.567, 7.206, 6.987], [5.937, 5.939, 4.515], [9.238, 2.797, 9.772]], "Zn": [[0.939, 1.944, 7.135], [5.591, 10.491, 7.926], [6.802, 5.254, 1.282], [1.465, 5.548, 3.269], [7.792, 2.059, 5.809], [8.683, 4.288, 3.285], [1.283, 8.39, 0.302], [3.111, 8.578, 8.269], [0.649, 6.486, 8.168], [2.478, 8.322, 3.235], [3.443, 5.987, 0.138], [2.932, 10.432, 5.394], [2.073, 2.471, 4.337], [8.19, 0.24, 2.784]]}}, "run_times": ["melt and quench on the learned potential PET-MAD-S 1.6 (with VASP's single points, to correct its pressure), 6 runs (98 to 100 atoms): 2,362 to 3,482 s each on 16 vCPUs (AMD EPYC, Intel Xeon).", "r²SCAN+rVV10 relaxation in VASP, 6 runs (98 to 100 atoms): 764 to 2,663 s each on 16 vCPUs (AMD EPYC, Intel Xeon).", "r²SCAN response to a field in VASP, 4 runs (98 to 100 atoms): 1,691 to 3,202 s each on 16 vCPUs (AMD EPYC, Intel Xeon).", "r²SCAN+rVV10 force constants in VASP, 4 runs (98 to 100 atoms): 1,390 to 2,030 s each on 16 vCPUs (AMD EPYC).", "r²SCAN+rVV10 elastic constants in VASP, 6 runs (98 to 100 atoms): 1,999 to 3,456 s each on 16 vCPUs (AMD EPYC, Intel Xeon).", "HSE06 levels in VASP, 4 runs (98 to 100 atoms): 212 to 246 s each on 16 vCPUs (AMD EPYC, Intel Xeon).", "r²SCAN optical spectrum in VASP, 4 runs (98 to 100 atoms): 1,381 to 3,088 s each on 16 vCPUs (AMD EPYC, Intel Xeon)."]}